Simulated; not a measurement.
{"formula": "YRhZn", "space_group": "Cmcm", "property": "optical response and colour of a metal", "method": {"name": "r²SCAN", "program": "dft", "known_error": "In our tests on 21 metals, its reflectance near 633 nm missed the measured one by 4 percentage points in the median, but by 19 to 28 in copper, TiN and AuAl₂, and in an earlier test by 38 in VN."}, "notes": ["The spectrum is that of independent particles, without local fields or spin–orbit coupling. The free electrons' damping isn't calculated, but taken as 0.1 eV. The transitions between bands are smeared by 0.1 eV, and their lifetimes, which would smooth peaks and dips, are left out.", "A reflectance is a flat surface's at normal incidence, and the colour is that of its mirror reflection in daylight. They and ε are means over polarisations. The film is free-standing and has that mean ε, and the sunlight is AM1.5G. The sphere is far smaller than the wavelength, and a value for a range is a mean over photon energy. The dip is the lowest clear local minimum from 390 to 750 nm, and its place is only rough.", "The lowest plasmon is taken as the first energy at which ε₁ rises through zero with an ε₂ under 2, or under 5 if that zero is sharp. The strongest peak of energy loss can lie far higher. Over 8 eV ε₁ often grazes zero, so the plasmon can be many eV wide, and another zero could have counted. Its energy hasn't been tested against measurement."], "caution": "The crystal's structure or ground state is in some doubt; see the notes after the results.", "structure": {"cell": {"a": 4.119, "b": 9.812, "c": 5.568}, "sites": [["Y", "4c", 0, 0.2912, 0.25], ["Rh", "4c", 0, 0.5848, 0.25], ["Zn", "4a", 0, 0, 0]], "relaxed_in": "r²SCAN", "starting_structure": "a calculated one from the Alexandria database"}, "values": {"unscreened_plasma_energy_of_free_electrons_eV": 4.19, "least_unscreened_plasma_energy_over_polarisations_eV": 3.32, "polarisation_of_plasmon_and_onset": "along a", "lowest_plasmon_eV": 13.11, "interband_onset_eV": null, "reflectance_percent": {"450 nm": 47, "550 nm": 48, "633 nm": 51, "650 nm": 52}, "permittivity_at_633_nm": {"ε1": 0.78, "ε2": 15}, "dip_in_reflectance": {"wavelength_nm": 480, "reflectance_percent": 45}, "interband_ε2": {"0.5 eV": 82, "0.75 eV": 48, "1 eV": 26, "1.25 eV": 17, "1.5 eV": 14, "2 eV": 15, "3 eV": 15, "5 eV": 6.1}, "colour_CIELAB": {"L*": 75, "a*": 3, "b*": 2, "C*": 3}, "sunlight_absorbed_by_an_opaque_piece_percent": 42, "daylight_through_a_10_nm_film_percent": 30, "width_of_hyperbolic_range_eV": 0.0, "absorption_of_a_small_sphere_in_water_um2_per_um3": {"400 to 700 nm": 17, "700 to 1350 nm": 6.4}, "mean_interband_ε2_from_800_to_2500_nm": 33}, "ground_state": {"method": "r²SCAN", "program": "dft", "energy_above_hull_meV_per_atom": 16, "magnetic_order": "none"}, "notes_on_the_results": {"notes": ["The free electrons' plasma energy is 4.19 eV (4.7 along a, 3.3 along b and 4.4 along c). The plasmon is given for light polarised along a, where the crystal conducts best. That polarisation's ε₁ first rises through zero at 2.47 eV, but with an ε₂ of 9.6 that is too damped to count as a plasmon. The lowest zero that is sharp, or has little loss, is the plasmon at 13.11 eV.", "For light polarised along a, the ε₂ of the transitions between bands is already over 1 at 0.3 eV, the lowest energy that is looked at, so no onset is given. A clear window, in which it stays under 1 just above the plasmon, is looked for only where the plasmon lies under 5 eV.", "At 633 nm, by axis, ε is −5.5 + 11i along a, 6.4 + 19i along b and 1.5 + 16i along c. Depending on the polarisation, it reflects 57% along a, 48% along b and 48% along c, a contrast of 9 points.", "The absorption of a small sphere of it in water has no strong, clear peak between 0.5 and 5 eV, but rises to 77 μm² per μm³ by 5 eV. The sphere's plasmon needs ε₁ near −3.5 and a small ε₂.", "From 1.22 eV to 2.60 eV, ε₁ is negative for one polarisation and positive for another, and that is the widest of several such stretches. But to count as hyperbolic it has to be larger in size than ε₂ in both, and no such range is 0.05 eV wide. Within that stretch it comes nearest at 1.84 eV, where ε is −7.6 + 11i along a, 7.2 + 17i along b and 0.38 + 17i along c.", "The remaining notes are on the crystal's structure and ground state.", "The crystal lies 16 meV per atom above another structure of this formula, one from the Materials Project in space group Pnma."]}, "run_times": {"this_property": ["r²SCAN single point with independent-particle optics (6 atoms, 600 k-points, 300-point k-mesh for the optics, 95 bands, k·p interpolation between the k-points): 1.8 min on 4 vCPUs (AMD EPYC)."]}}